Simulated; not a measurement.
{"formula": "KLi6ZrO6", "space_group": "R-3m", "property": "Bader charges", "method": {"name": "r²SCAN, with Bader's analysis of the density", "program": "our DFT code", "known_error": "In our tests on over 100 crystals, our DFT code's and VASP's mean charges of an element differed by 0.01 e in the median, and by about 0.3 e at most, in perchlorates, where our DFT code's match a calculation with all the electrons."}, "notes": ["A Bader charge is not an oxidation state: in a salt it's usually smaller, and in an alloy it also counts how the atoms share the space.", "Our own script averages the atoms' charges, and gives any maximum of the density on a bond between two like atoms of a non-metal or metalloid to those atoms.", "Electrons between the atoms, as in an electride, count as an atom's unless the density has a maximum there."], "caution": "The crystal's structure or ground state is in some doubt; see the notes after the results.", "values": {"mean_charges_e": {"K": 0.81, "Li": 0.88, "Zr": 2.61, "O": -1.45}, "mean_basin_volumes_Å3": {"K": 18.0, "Li": 2.9, "Zr": 10.2, "O": 16.8}}, "structure": {"cell": {"a": 8.342, "c": 7.274}, "sites": [["K", "3a", 0, 0, 0], ["Li", "18g", 0.3453, 0, 0.5], ["Zr", "3b", 0, 0, 0.5], ["O", "18h", 0.1245, 0.8755, 0.653]], "relaxed_in": "r²SCAN", "starting_structure": "a calculated one from the Open Quantum Materials Database"}, "ground_state": {"method": "r²SCAN", "program": "our DFT code", "energy_above_hull_meV_per_atom": 50, "magnetic_order": "ferromagnetic"}, "notes_on_the_results": {"notes": ["The remaining notes are on the crystal's structure and ground state.", "DFT often gives a metal weak moments that the real one lacks, so this one's may not be real.", "The ground state's Fermi level lies about 0.3 eV below a gap of about 5.1 eV, with 1 hole between them for every 14 atoms. The crystal's carriers and moments are those of holes in its anions' p bands. A functional without exact exchange spreads such holes too far, and so can a hybrid on the same symmetric structure. A real crystal would probably trap them, on single anions or in bonds between two, and not be a magnetic metal."]}, "run_times": {"this_property": ["Our DFT code, r²SCAN single point with Bader charges (14 atoms, 9×9×9 k-mesh, spin-polarised): 28 s on 16 vCPUs (Intel Xeon)."]}}